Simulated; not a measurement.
{"formula": "Rb2FeSe3", "space_group": "Cmcm", "property": "magnetocrystalline anisotropy and orbital moments", "method": {"name": "r²SCAN with spin–orbit coupling, in the projected form, by second variation, summed by tetrahedra", "program": "dft", "known_error": "On 20 ferromagnetic metals in our tests, given their measured structures and orders, it had the measured easy direction for 16 and the anisotropy constant within a factor of two for 10, but another order can reverse its sign. r²SCAN has no unique form for spins that can tilt. On 60 random magnets with small cells, in the DFT code but with smearing, older PAW data and coarser k-meshes, the spin–orbit part in its multicollinear form, which we trust less, differed from the projected form's by a median of 21%, and had the other sign for 6. In the projected form, second variation came within 10% of self-consistent runs for 56 of the 58 of those that had both."}, "notes": ["The anisotropy is for 0 K, and includes the dipolar energy. We haven't tested the orbital moments against measurements.", "An element's sites are numbered as they come in the structure.", "The remaining notes are on the crystal's structure and ground state.", "Without a U, r²SCAN+rVV10 can turn an insulating sulfide or selenide with moments into a metal, as r²SCAN did GaV₄S₈ in our tests, though most such metals had no gap in HSE06 either.", "r²SCAN+rVV10 can give a metal moments that are too large, or that the real one lacks, and can choose the wrong order."], "caution": "Some of these results are doubtful; see the notes after them.", "values": {"anisotropy_constant_MJ_per_m3": 0.067, "anisotropy_energy_meV_per_magnetic_atom": 0.075, "easy_axis": "a", "hard_axis": "b", "direction_is_clear_of_the_k_point_error": false, "orbital_moments_μB": {"spins along a": {"Fe": 0.076, "Se1": 0.016}, "spins along c": {"Fe": 0.075, "Se1": 0.016}}}, "structure": {"cell": {"a": 12.608, "b": 9.379, "c": 6.073}, "sites": [["Rb", "8g", 0.1467, 0.1654, 0.25], ["Fe", "4c", 0, 0.5957, 0.25], ["Se", "4c", 0, 0.8437, 0.25], ["Se", "8e", 0.3619, 0, 0]], "relaxed_in": "r²SCAN+rVV10", "starting_structure": "a calculated one from the Alexandria database"}, "ground_state": {"method": "r²SCAN+rVV10", "program": "dft", "energy_above_hull_meV_per_atom": 72, "magnetic_order": "antiferromagnetic"}, "notes_on_the_results": {"notes": ["In the calculated order, spins are opposed in all of the Fe–Fe pairs at 3.53 Å. The real crystal's pattern can be another.", "Spin–orbit coupling is added to the collinear state by second variation. In r²SCAN the spin moments within atomic spheres are Fe ±3.47, Se1 ±0.16 μB.", "The easiest direction comes out as a. Spins along c cost 0.075 meV per magnetic atom more, and along b, the hardest, 1.473. The barrier between the first two is K = 0.067 MJ/m³, to within about 0.116 from the k-points and how they are summed. K is too near its error, so which direction is easier isn't settled.", "In meV per magnetic atom, the energy along c less that along a is made of +0.038 from spin–orbit coupling in second variation with smearing, +0.014 from removing the smearing and +0.023 from the dipolar fields between the atoms (without a sample's shape). Half the change in each element's spin–orbit energy is Rb +0.001, Fe −0.109, Se +0.131. That splits what two elements cause together equally between them, and would add up to the first part if second order were exact.", "Orbital moments are means over a site's atoms, projected on orthogonalised (Löwdin) atomic orbitals, in second variation, and positive where parallel to the atom's spin.", "The elements' parts nearly cancel, so second variation may be far off a self-consistent result.", "The dipolar part is summed over the spin density of the run without spin–orbit coupling. It leaves out each atom's field on itself, taking an atom to be all the points that lie nearest to it. With touching spheres as the atoms, it would be +0.021 meV per magnetic atom, in place of +0.023.", "In its projected form, r²SCAN sees the spin density only along the direction that is being tested, so a tilt of the spins away from that direction has no exchange field.", "The finest k-mesh has 3,402 points. The directions' energies are summed on it by tetrahedra, which have no smearing but converge more slowly with the k-mesh. The density, the spin and orbital moments and the elements' shares have a Gaussian smearing of 0.1 eV. The PAW data and the cutoff, of 561 eV, are the defaults of the DFT code."]}, "run_times": {"this_property": ["r²SCAN single point (12 atoms, 126 k-points, spin-polarised): 45 s on 8 vCPUs (Intel Xeon).", "NumPy and SciPy, dipolar sum over the spin density: 10 s on 8 vCPUs (Intel Xeon).", "r²SCAN single point with force-theorem magnetic anisotropy, continued from the converged state, 2 runs (12 atoms, 126 k-points, spin-polarised): 4.7 min (1,008-point k-mesh for the non-self-consistent bands) and 13 min (3,402-point k-mesh for the non-self-consistent bands) on 8 vCPUs (Intel Xeon).", "Together these used 2.4 vCPU-hours."]}}